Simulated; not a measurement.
{"film": "Ir", "face": "Ir(211)", "precursor": "Ir(C2H4)2Cp", "co_reactants": ["NH3"], "abbreviations": {"CpH": "cyclopentadiene, C5H6", "Cp": "cyclopentadienyl, C5H5"}, "about": "A calculated cycle of thermal atomic layer deposition (ALD), in growth on one face of the film itself, so it says nothing of nucleation on another material. Its values are calculated, and use a measurement only where they say so. The precursor and the process may never have been tried, and volatility wasn't calculated. * marks an adsorbed species, (g) a gas and (s) a solid. Formulas show which atoms are joined, and no multiple bonds.", "caveat": "In rev-vdW-DF2's tests of this slab with Cl, CO and an adatom, a finer k-mesh than the energies' moved an energy of adsorption by up to 0.008 eV (0.4%), a wider cell (where the site was the same) by 0.009 eV (0.5%), and more held layers by 0.02 eV (1.2%), where the percentages are of those energies' mean size.", "series": ["Thermal ALD on Ir(211) with NH3, in which the metal's precursor changes", "Thermal ALD on Ir(211) from Ir(C2H4)2Cp, in which the co-reactant changes", "Thermal ALD from Ir(C2H4)2Cp and NH3, in which the film or its face changes"], "conditions": "Ir(C2H4)2Cp at 10 Pa for 2 s, then NH3 at 100 Pa for 10 s, each followed by 5 s in vacuum.", "method": {"slab": "The slab was cut from the crystal at rev-vdW-DF2's lattice (a = 3.859 Å), and is 8.5 Å thick, with its lowest 50% of atoms held. It has (111) terraces three atoms wide, between (100) steps.", "dft": "Plane-wave PAW DFT in our DFT code. Each adsorbed fragment and each step was calculated alone on a slab about 11 to 14 Å wide. Learned potentials proposed poses and paths, and rev-vdW-DF2 gave the structures and the adsorbates' harmonic vibrations. r²SCAN+rVV10, optB88-vdW and RPBE are single points on those. optB88-vdW is close kin to rev-vdW-DF2, so their agreement shows little. RPBE has no dispersion, and can leave a molecule unbound on those structures, which acts as a false barrier to its landing, so its kinetics means little for bulky precursors.", "network": "The steps were listed by rule: the loss of each ligand, the scissions of small fragments, chosen transfers of H and of ligands, and the ways to volatile products. A step outside that list may be faster. A metal complex or silane that any of our cycles doses is taken only in the pose in which it lands, even where a step makes it on the face. Some have a form that is lower by 0.2 to about 2 eV, so such a step can be far too slow. A larger ligand breaks down only by the one or two routes that a rough search with the learned potential PET-MAD found easiest, and takes H in one order. That choice matters: for one Ru precursor, adding other cycles' carbon fragments cut the growth 7 to 600 times, and the precursor's own deposition thousands of times.", "rates": "Harmonic transition-state theory, on the adsorbates' own modes less a saddle's lowest, with those under 50 cm⁻¹ raised to that, and ideal gases with their full entropy. There's no tunnelling, and equivalent paths count once. Diffusion and a molecule's landing in its adsorbed state are assumed to have no barrier. An atom joins or leaves a solid, with no barrier, as a bare adatom. On a flat face a lone one usually lies well above the solid, so the last ligand may leave more easily at a real step or island. A metal atom can also do so with one of the face's O, as at a kink, and in a further run with one halogen. Either can give etching, which may or may not be real. Where DFT's layers of a compound film's own elements, or of Al or Zn, gather into islands, atoms also pass straight between those and the solids, which can speed etching as well as growth, though a step's values are a lone adatom's. Other atoms first have to leave theirs.", "simulation": "Our own mean-field rate equations, with 15 sites a nm² and nothing fitted to measurements, ran from the clean face for up to 100 cycles. Residues can go on building up for thousands, so even a growth that isn't marked as still changing may later fall, or stop. By-products never return, one with a metal, Si or B but no C or H leaves no faster than its vapour pressure in that functional allows (where it isn't also a reactant, and the calculated solids and 100 Pa of O2 can make it up; RPBE's is often many powers of ten above the others', and can give false etching), and the face keeps its structure. In a cycle, residues stay on top and block the face, and a solid that their chemical potentials favour is only noted. The precursor was also run by itself, on the steps that all its cycles on this face share, and once more with its metal's carbides, nitrides, oxides and phosphides free to grow and one atomic layer of the film within reach. Any carbon of its own can also become graphite, with no barrier, in a third such run, and in no other. In those three its own O, and its N except on a nitride, are crowded as its other fragments are. No other solid has a surface of its own, so the model can miss the growth of an oxide that ends a real window. The cycles ended sooner only where they repeated exactly, or were very slow to integrate. Any others are marked as still changing if their deposit varied by over 5% plus 0.005 atoms a nm² in the last 30, unless they swing. A swing's mean can depend on the time steps. Bare foreign adatoms that are under 1e-20 a site name no solid, unless the face also holds islands of them, or bare carbon chains.", "crowding": "A fragment's binding weakens as in DFT's layers of it, or of one with the same two or more atoms other than H, and steeply beyond the densest, which a small cell can make too sharp for a large ligand. Any other, and NH3, is raised by the layer's spreading pressure times its van der Waals footprint, and if it's volatile by at most its binding. Any attraction in DFT's layers is left out, unless single atoms gather into islands. A gas with a calculated vapour pressure counts as volatile above 1e-4 Pa, a sharp switch that can itself start or stop the growth. Only this cycle's own layers lend their curves, so another cycle on this face may crowd the same fragment differently. A molecule that may lie on top of the layer takes almost no room, so one that evaporates slowly can pile up past a layer. A metal complex's saddle is raised as its reactants are, and any other by the mean of its two sides. There are no hydrogen bonds between unlike species, so NH3 and H2O are hindered too much. In 5678 of our rev-vdW-DF2 calculations of a fragment or a saddle in a layer of another, made after this rule was chosen, the mean rise was 0.52 eV, and 0.80 eV by this rule, whose mean error was 0.50 eV (77% of the rises' mean size). 40% of those layers were of O, CO, Cl or F, and 75% on pure metals. A full layer can jam, since a step's products need their whole size in it, which can give a false lack of growth. Growth can be very sensitive to those sizes: making one residue 7% smaller cut one cycle's a hundredfold, and giving fragments that differ only in H their own sizes, in place of one, moved some onsets by over 200 K, in several functionals alike. The model also assumes that H crowds only H, that bare metal atoms crowd only each other, that a co-reactant's own O, N, halogen, Si, B, Al or Zn species crowd only each other (but for O beside a halide or oxide precursor), and that all the rest crowd each other. In DFT's layers those groups do crowd each other. The assumption stands in for a real layer's defects and for reactions on top of it, so the groups' amounts can add up to more than a real face holds. One further run has a single group. Where a layer was calculated in two cells, and its lone fragment binds more strongly in the wider one than in the narrower, that gain is left out, as is any smaller repulsion."}, "checks_against_measurements": ["This model missed our pass mark against published processes (70% of each outcome right, and temperatures within 50 K, better than guessing their median and 75% in order). So did an earlier version, whose cases guided its changes. It ran at its own doses, on flat faces, and is fitted to no case, but wasn't built blind to any. Growth counted, self-limited or not, at any temperature that the paper tried, unless one foreign solid stayed favoured. The figures are rev-vdW-DF2's. Its new cases are too few for a pass. Of 6 processes that grew the metal, it grew it in 3, but all of those are just old cases with one more dose. In 6 that grew an oxide or a nitride, it grew no metal, but nothing else either. For 7 precursors, its temperatures of decomposition were a mean 219 K from the published ones (42% of the absolute temperature; +162 K with its sign), or 120 K (23%; +40 K) if their carbon can become graphite, against 85 K for guessing their median. Many of the published ones are only upper bounds, and one is disputed. On the old cases, which are no test of the changes, it grew the metal in 19 of the 24 that did (RPBE in 4, and rev-vdW-DF2 in 2 if every adsorbate crowds every other), and wrongly in 3 of the 11 that didn't. It was off by 78 K (16%; +58 K) in 18 lowest reported temperatures of growth, against 47 K for guessing, and by 267 K (50%; +255 K) in 8 of decomposition, or 126 K (24%; +37 K) with graphite, against 86 K. Temperatures outside 50 to 650 °C count as those ends, and without graphite 9 of the 15 precursors didn't decompose below 650 °C. Most of the processes that grew the metal burn the ligands of Ru, Rh or Ir, and none confirms the model's growth from a chloride, or of a silicide or an aluminide.", "Against the tabulated enthalpies of 26 whole reactions of 12 precursors (halides, carbonyls and RuO₄), for each molecule of precursor, the mean absolute error was 1.57 eV (47% of the mean size) in rev-vdW-DF2, 1.59 (47%) in r²SCAN+rVV10, 1.94 (57%) in optB88-vdW and 1.76 (52%) in RPBE. Every one was too far uphill in every method, so the methods' spread doesn't show this error. VASP repeated three of them in all but RPBE, and was a further 0.05 to 0.36 eV uphill (2% to 13% of the error). In rev-vdW-DF2, 93 differences between them of over 0.3 eV (5.1 on average) were 15% off, and 95% had the right sign. So rev-vdW-DF2 missed our pass mark (0.5 eV and 15%). For 3 that burn two precursors' ligands, the mean absolute error was 5.53 eV (8.9% of the mean size) in rev-vdW-DF2, 4.46 (7.1%) in r²SCAN+rVV10, 5.67 (9.1%) in optB88-vdW and 4.88 (7.8%) in RPBE. So rev-vdW-DF2 missed our pass mark (the same).", "Against 15 barriers of small molecules on Ru, Rh, Ir and NiAl, derived from measurements (three are those of functionals that match molecular beams, one of them RPBE), the mean absolute error was 0.41 eV (46% of the mean size) in rev-vdW-DF2, 0.50 (55%) in r²SCAN+rVV10, 0.35 (39%) in optB88-vdW and 0.16 (18%) in RPBE. On average rev-vdW-DF2 put the 7 from the gas 0.56 eV (77%) too low, the 5 splittings on the surface 0.29 eV (31%) too low and the 3 recombinations 0.28 eV (22%) too high. In rev-vdW-DF2, 29 differences between them of over 0.2 eV (0.87 on average) were 58% off, and 86% had the right sign. So rev-vdW-DF2 missed our pass mark (0.2 eV and 25%, with differences under 50% off and 85% right in sign). RPBE met it. Trends between faces are barely tested. No measured case had a halogen, a precursor or a large ligand, or was on Mo or a silicide.", "Against 9 binding energies of H, O and small molecules on Ru, Rh and Ir, derived from measurements, the mean absolute error was 0.33 eV (29% of the mean size) in rev-vdW-DF2, 0.49 (43%) in r²SCAN+rVV10, 0.33 (29%) in optB88-vdW and 0.29 (25%) in RPBE. In rev-vdW-DF2, all of them were too strong. RPBE's error is mostly that of NH₃ and two alkanes, which it binds too weakly or not at all. In rev-vdW-DF2, 7 differences between them of over 0.2 eV (0.61 on average) were 25% off, and 100% had the right sign. So rev-vdW-DF2 missed our pass mark (0.2 eV and 25%, with differences under 50% off and 85% right in sign). Trends between faces are barely tested. No measured case had a halogen, a precursor or a large ligand, or was on Mo or a compound."], "this_network": {"fragments": 63, "steps": {"with a saddle": 82, "with no saddle on their lowest proposed path": 2, "with an estimated top": 2}, "layers": 14}, "how_steps_are_given": "Each functional's list is the reaction energy and the barrier (electronic, in eV), and log10 of the rate constant per second at 200, 300 and 400 °C. All are for the bare face, and count from reactants that lie apart, so crowding changes them. A rate is the constant times each reactant's coverage, and a landing's is for one site at its dose's pressure. The bonds and the prefactor are rev-vdW-DF2's, and the prefactor goes with the electronic barrier at 300 °C. The lists of fastest steps rank only scissions, chosen transfers and desorption, and not additions or most other reverse steps, which may be faster.", "cycle": {"simulation": "rev-vdW-DF2's at 350 °C", "outcome": "self-limited growth", "its last cycle's balance for each Ir atom, to two figures, without traces but with side reactions, which an endless supply of gas can make huge": "Ir(C2H4)2Cp(g) + 7800 NH3(g) → Ir(s) + 0.64 CpH(g) + 1.6 C2H4(g) + 2.6 HCN(g) + 12000 H2(g) + 3900 N2(g)", "route": "One closed route along that cycle's net flows, for one unit of Ir. Others run beside it, so its net reaction needn't be the balance.", "net": {"reaction": "Ir(C2H4)2Cp(g) + 9/8 NH3(g) → Ir(s) + 7/8 CpH(g) + 7/4 C2H4(g) + 9/8 HCN(g) + 3/2 H2(g)", "agreement": "The functionals agree on the sign at 300 °C, where they differ by up to 0.74 eV, or 75% of its mean size.", "by_other_methods": {"about": "Enthalpy at 298 K, partly from measurement. The gases and the solid's free atoms are in each method, in Gaussians, with rev-vdW-DF2's vibrations. The atoms condense by their elements' measured enthalpies of sublimation (CRC Handbook, 2000), and a compound forms from its elements in rev-vdW-DF2. It has no spin–orbit coupling, whose lowering of a heavy atom would put deposition further downhill. No rate or simulation uses it. Against the tabulated enthalpies of 12 reductions of gaseous halides and oxides by H₂, the mean absolute error was 0.46 eV (20% of the mean size) in ωB97M-V, 0.55 (23%) in ωB97M(2) and 0.35 (15%) in CCSD(T). So ωB97M-V missed our pass mark (0.5 eV and 15%). On the 26 reactions by which the slabs' methods were checked, the mean absolute error was 0.72 eV (21% of the mean size) in ωB97M-V, 0.85 (25%) in ωB97M(2) and 0.32 (9.4%) in CCSD(T). On the 3 that burn ligands, the mean absolute error was 1.68 eV (2.7% of the mean size) in ωB97M-V, 1.68 (2.7%) in ωB97M(2) and 0.32 (2.1%) in CCSD(T) (on the 1 that gave a value). No scored case had Rh or Ir.", "enthalpy_at_25_°C_eV": {"CCSD(T)": 2.04, "ωB97M-V": 1.98, "ωB97M(2)": 2.7}}}, "doses": [{"dose": "Ir(C2H4)2Cp", "sum": "Ir(C2H4)2Cp(g) → Ir(s) + 7/8 CpH(g) + 7/4 C2H4(g) + 3/8 CHCHC*", "steps": [{"step": "Ir(C2H4)2Cp(g) → Ir(C2H4)2(Cp)*", "rev-vdW-DF2": [-4.92, 0.0, 3.7, 3.6, 3.6], "r²SCAN+rVV10": [-5.62, 0.0, 3.7, 3.6, 3.6], "optB88-vdW": [-4.73, 0.0, 3.7, 3.6, 3.6], "RPBE": [-2.34, 0.0, 3.7, 3.6, 3.6]}, {"step": "Ir(C2H4)2(Cp)* → Ir(C2H4)2* + (Cp)*", "rev-vdW-DF2": [-0.82, 0.01, 12.4, 12.4, 12.4], "r²SCAN+rVV10": [-0.85, 0.01, 12.5, 12.5, 12.5], "optB88-vdW": [-0.8, 0.03, 12.2, 12.2, 12.3], "RPBE": [-1.01, 0.02, 12.4, 12.4, 12.4], "bonds_at_the_saddle": "Ir–C 2.44 Å", "log10_prefactor": 12.5}, {"step": "Ir(C2H4)2* → Ir(C2H4)* + C2H4*", "rev-vdW-DF2": [-0.76, 0.13, 11.2, 11.5, 11.7], "r²SCAN+rVV10": [-0.77, 0.11, 11.4, 11.7, 11.8], "optB88-vdW": [-0.78, 0.15, 11.0, 11.3, 11.5], "RPBE": [-0.96, 0.13, 11.2, 11.5, 11.7], "bonds_at_the_saddle": "Ir–C 2.31 Å", "log10_prefactor": 12.6}, {"step": "(Cp)* → cyclo[CCHCHCHCH]* + H*", "times": "1/8", "rev-vdW-DF2": [0.11, 1.16, 2.7, 4.6, 6.0], "r²SCAN+rVV10": [-0.1, 1.06, 3.8, 5.5, 6.7], "optB88-vdW": [0.25, 1.3, 1.2, 3.4, 4.9], "RPBE": [0.51, 1.56, -1.6, 1.1, 3.0], "bonds_at_the_saddle": "C–H 1.48 Å", "log10_prefactor": 14.8}, {"step": "cyclo[CCHCHCHCH]* → CHCHCHCHC*", "times": "1/8", "rev-vdW-DF2": [-0.24, 1.07, 1.9, 3.9, 5.2], "r²SCAN+rVV10": [-0.19, 1.06, 2.0, 4.0, 5.3], "optB88-vdW": [-0.29, 1.13, 1.3, 3.3, 4.8], "RPBE": [-0.46, 1.06, 2.0, 4.0, 5.3], "bonds_at_the_saddle": "C–C 2.01 Å", "log10_prefactor": 13.3}, {"step": "CHCHCHCHC* → CCHCHCHC* + H*", "times": "1/8", "rev-vdW-DF2": [-0.28, 0.38, 10.7, 11.3, 11.7], "r²SCAN+rVV10": [-0.33, 0.32, 11.4, 11.9, 12.2], "optB88-vdW": [-0.19, 0.41, 10.4, 11.0, 11.4], "RPBE": [-0.08, 0.38, 10.7, 11.3, 11.7], "bonds_at_the_saddle": "C–H 1.38 Å", "log10_prefactor": 14.6}, {"step": "CCHCHCHC* → CCHCHCC* + H*", "times": "1/8", "rev-vdW-DF2": [-0.01, 0.83, 5.9, 7.2, 8.1], "r²SCAN+rVV10": [-0.2, 0.75, 6.8, 7.9, 8.8], "optB88-vdW": [0.1, 0.96, 4.5, 6.0, 7.1], "RPBE": [-0.12, 0.91, 5.0, 6.5, 7.5], "bonds_at_the_saddle": "C–H 1.61 Å", "log10_prefactor": 14.5}, {"step": "CCHCHCC* → CCHCHC* + C*", "times": "1/8", "rev-vdW-DF2": [-0.04, 1.28, 0.4, 2.7, 4.4], "r²SCAN+rVV10": [-0.12, 1.35, -0.3, 2.1, 3.8], "optB88-vdW": [-0.05, 1.14, 1.9, 4.0, 5.4], "RPBE": [-0.05, 1.12, 2.1, 4.1, 5.5], "bonds_at_the_saddle": "C–C 2.39 Å", "log10_prefactor": 14.0}, {"step": "CCHCHC* → CHCHC* + C*", "times": "1/8", "rev-vdW-DF2": [-0.35, 1.17, 1.0, 3.1, 4.6], "r²SCAN+rVV10": [-0.51, 1.11, 1.6, 3.6, 5.0], "optB88-vdW": [-0.35, 1.21, 0.6, 2.8, 4.3], "RPBE": [-0.3, 1.25, 0.2, 2.4, 4.0], "bonds_at_the_saddle": "C–C 1.73 Å", "log10_prefactor": 13.4}, {"step": "Ir(C2H4)* → Ir* + C2H4*", "rev-vdW-DF2": [0.06, 0.67, 5.2, 6.5, 7.3], "r²SCAN+rVV10": [0.06, 0.67, 5.3, 6.5, 7.3], "optB88-vdW": [0.07, 0.67, 5.2, 6.5, 7.3], "RPBE": [0.22, 0.84, 3.5, 5.0, 6.1], "bonds_at_the_saddle": "Ir–C 3.08 Å", "log10_prefactor": 12.4}, {"step": "C2H4* → CH2CH* + H*", "times": "1/4", "rev-vdW-DF2": [-0.37, 0.27, 10.9, 11.2, 11.5], "r²SCAN+rVV10": [-0.5, 0.19, 11.7, 11.9, 12.0], "optB88-vdW": [-0.31, 0.34, 10.1, 10.6, 10.9], "RPBE": [-0.34, 0.3, 10.6, 11.0, 11.2], "bonds_at_the_saddle": "C–H 1.53 Å", "log10_prefactor": 13.6}, {"step": "C2H4* → C2H4(g)", "times": "7/4", "rev-vdW-DF2": [2.01, 2.01, -4.3, -0.7, 1.8], "r²SCAN+rVV10": [2.26, 2.26, -7.0, -2.9, -0.1], "optB88-vdW": [1.94, 1.94, -3.6, -0.1, 2.3], "RPBE": [1.32, 1.32, 3.0, 5.3, 7.0], "log10_prefactor": 17.0}, {"step": "CH2CH* → CH2C* + H*", "times": "1/4", "rev-vdW-DF2": [-0.17, 0.55, 8.1, 9.0, 9.5], "r²SCAN+rVV10": [-0.26, 0.52, 8.4, 9.2, 9.8], "optB88-vdW": [-0.08, 0.65, 7.1, 8.1, 8.8], "RPBE": [-0.07, 0.7, 6.5, 7.6, 8.4], "bonds_at_the_saddle": "C–H 1.36 Å", "log10_prefactor": 13.8}, {"step": "CH2C* → CHC* + H*", "times": "1/4", "rev-vdW-DF2": [-0.62, 0.27, 11.4, 11.6, 11.8], "r²SCAN+rVV10": [-0.75, 0.2, 12.0, 12.2, 12.3], "optB88-vdW": [-0.48, 0.4, 9.9, 10.4, 10.8], "RPBE": [-0.38, 0.5, 8.9, 9.6, 10.1], "bonds_at_the_saddle": "C–H 1.44 Å", "log10_prefactor": 14.0}, {"step": "(Cp)* + H* → CpH*", "times": "7/8", "rev-vdW-DF2": [0.3, 1.01, 2.0, 3.9, 5.3], "r²SCAN+rVV10": [0.38, 1.07, 1.4, 3.4, 4.8], "optB88-vdW": [0.21, 1.03, 1.8, 3.7, 5.1], "RPBE": [0.13, 1.02, 1.8, 3.8, 5.1], "bonds_at_the_saddle": "C–H 1.46 Å", "log10_prefactor": 12.8}, {"step": "CpH* → CpH(g)", "times": "7/8", "rev-vdW-DF2": [3.32, 3.32, -16.3, -10.3, -6.2], "r²SCAN+rVV10": [3.75, 3.75, -21.0, -14.2, -9.4], "optB88-vdW": [3.2, 3.2, -15.1, -9.3, -5.3], "RPBE": [2.1, 2.1, -3.4, 0.4, 3.0], "log10_prefactor": 18.9}, {"step": "C* + H* → CH*", "times": "1/4", "rev-vdW-DF2": [-0.05, 0.89, 3.9, 5.6, 6.7], "r²SCAN+rVV10": [0.08, 0.97, 3.1, 4.9, 6.1], "optB88-vdW": [-0.09, 0.9, 3.8, 5.5, 6.7], "RPBE": [-0.12, 0.87, 4.1, 5.7, 6.9], "bonds_at_the_saddle": "C–H 1.51 Å", "log10_prefactor": 13.4}, {"step": "CHC* + CH* → CHCHC*", "times": "1/4", "rev-vdW-DF2": [0.16, 1.56, -3.7, -0.8, 1.3], "r²SCAN+rVV10": [0.22, 1.6, -4.1, -1.1, 1.0], "optB88-vdW": [0.1, 1.53, -3.4, -0.5, 1.5], "RPBE": [0.15, 1.6, -4.1, -1.1, 1.0], "bonds_at_the_saddle": "C–C 2.07 Å", "log10_prefactor": 12.9}, {"step": "Ir* → Ir(s)"}]}, {"dose": "NH3", "sum": "3/8 CHCHC* + 9/8 NH3(g) → 9/8 HCN(g) + 3/2 H2(g)", "steps": [{"step": "CHCHC* → CHC* + CH*", "times": "3/8", "rev-vdW-DF2": [-0.16, 1.4, -1.1, 1.4, 3.2], "r²SCAN+rVV10": [-0.22, 1.37, -0.8, 1.6, 3.4], "optB88-vdW": [-0.1, 1.43, -1.5, 1.1, 2.9], "RPBE": [-0.15, 1.45, -1.6, 1.0, 2.8], "bonds_at_the_saddle": "C–C 2.07 Å", "log10_prefactor": 13.7}, {"step": "NH3(g) → NH3*", "times": "9/8", "rev-vdW-DF2": [-1.46, 0.0, 5.3, 5.2, 5.2], "r²SCAN+rVV10": [-1.63, 0.0, 5.3, 5.2, 5.2], "optB88-vdW": [-1.43, 0.0, 5.3, 5.2, 5.2], "RPBE": [-0.95, 0.0, 5.3, 5.2, 5.2]}, {"step": "CHC* → CH* + C*", "times": "3/8", "rev-vdW-DF2": [0.23, 1.35, -0.8, 1.7, 3.4], "r²SCAN+rVV10": [0.16, 1.33, -0.7, 1.8, 3.5], "optB88-vdW": [0.19, 1.31, -0.4, 1.9, 3.6], "RPBE": [0.15, 1.32, -0.5, 1.9, 3.6], "bonds_at_the_saddle": "C–C 2.28 Å", "log10_prefactor": 13.5}, {"step": "NH3* → NH2* + H*", "times": "9/8", "rev-vdW-DF2": [-0.61, 0.92, 4.3, 5.8, 6.8], "r²SCAN+rVV10": [-0.71, 0.9, 4.5, 5.9, 6.9], "optB88-vdW": [-0.57, 0.96, 3.8, 5.3, 6.4], "RPBE": [-0.53, 0.99, 3.5, 5.1, 6.2], "bonds_at_the_saddle": "N–H 1.37 Å", "log10_prefactor": 13.8}, {"step": "NH2* → NH* + H*", "times": "9/8", "rev-vdW-DF2": [0.11, 1.38, 0.6, 2.8, 4.4], "r²SCAN+rVV10": [0.07, 1.41, 0.3, 2.5, 4.1], "optB88-vdW": [0.14, 1.44, -0.1, 2.2, 3.9], "RPBE": [0.14, 1.51, -0.8, 1.6, 3.4], "bonds_at_the_saddle": "N–H 1.48 Å", "log10_prefactor": 14.9}, {"step": "CH* → C* + H*", "times": "3/4", "rev-vdW-DF2": [0.05, 0.94, 4.4, 6.0, 7.1], "r²SCAN+rVV10": [-0.08, 0.89, 4.9, 6.4, 7.4], "optB88-vdW": [0.09, 0.99, 3.9, 5.5, 6.7], "RPBE": [0.12, 0.99, 3.9, 5.5, 6.7], "bonds_at_the_saddle": "C–H 1.51 Å", "log10_prefactor": 14.2}, {"step": "NH* → H* + N*", "times": "9/8", "rev-vdW-DF2": [-0.14, 1.17, 2.2, 4.1, 5.4], "r²SCAN+rVV10": [-0.24, 1.15, 2.4, 4.2, 5.5], "optB88-vdW": [-0.11, 1.23, 1.5, 3.5, 4.9], "RPBE": [-0.13, 1.27, 1.0, 3.1, 4.6], "bonds_at_the_saddle": "N–H 1.41 Å", "log10_prefactor": 14.3}, {"step": "C* + N* → CN*", "times": "9/8", "rev-vdW-DF2": [0.1, 1.28, -0.5, 1.8, 3.5], "r²SCAN+rVV10": [0.18, 1.38, -1.7, 0.9, 2.7], "optB88-vdW": [0.16, 1.32, -1.0, 1.5, 3.2], "RPBE": [0.27, 1.41, -1.9, 0.7, 2.5], "bonds_at_the_saddle": "C–N 2.09 Å", "log10_prefactor": 13.1}, {"step": "CN* + H* → HCN*", "times": "9/8", "rev-vdW-DF2": [0.4, 0.92, 3.3, 5.0, 6.3], "r²SCAN+rVV10": [0.54, 0.98, 2.7, 4.5, 5.8], "optB88-vdW": [0.24, 0.92, 3.3, 5.0, 6.2], "RPBE": [0.12, 0.92, 3.3, 5.0, 6.2], "bonds_at_the_saddle": "C–H 1.49 Å", "log10_prefactor": 13.1}, {"step": "HCN* → HCN(g)", "times": "9/8", "rev-vdW-DF2": [2.01, 2.01, -4.5, -0.9, 1.6], "r²SCAN+rVV10": [2.27, 2.27, -7.3, -3.2, -0.4], "optB88-vdW": [1.92, 1.92, -3.6, -0.1, 2.3], "RPBE": [1.42, 1.42, 1.8, 4.3, 6.0], "log10_prefactor": 16.7}, {"step": "2 H* → H2*, with no saddle by assumption", "times": "3/2", "note": "Many starts of H2* fell apart as they relaxed on the learned potential PET-MAD, so the simulation lets it split and rejoin with no saddle, beside any path that has one. DFT didn't test that."}, {"step": "H2* → H2(g)", "times": "3/2", "rev-vdW-DF2": [0.06, 0.06, 11.6, 11.6, 11.5], "r²SCAN+rVV10": [0.07, 0.07, 11.5, 11.5, 11.4], "optB88-vdW": [0.07, 0.07, 11.4, 11.4, 11.4], "RPBE": [-0.02, 0.0, 12.4, 12.2, 12.1], "log10_prefactor": 12.1}]}]}, "competing_reactions": {"fastest_steps_of_each_reactant_and_ligand": {"Ir(C2H4)2(Cp)*": [{"step": "Ir(C2H4)2(Cp)* → Ir(C2H4)2* + (Cp)*", "values": "as above"}, {"step": "Ir(C2H4)2(Cp)* → Ir(C2H4)(Cp)* + C2H4*", "note": "Its top isn't a converged saddle, but is held where a learned potential's was. In DFT further bonds parted beyond its top.", "rev-vdW-DF2": [-0.57, 0.29, 9.5, 10.1, 10.5], "r²SCAN+rVV10": [-0.55, 0.26, 9.8, 10.3, 10.7], "optB88-vdW": [-0.59, 0.33, 9.1, 9.7, 10.2], "RPBE": [-0.68, 0.31, 9.3, 9.9, 10.3], "log10_prefactor": 12.6}, {"step": "Ir(C2H4)2(Cp)* → Ir(cyclo[CCHCHCHCH])(C2H4)2* + H*", "rev-vdW-DF2": [-0.74, 1.1, 0.7, 2.6, 3.9], "r²SCAN+rVV10": [-0.85, 1.07, 1.0, 2.9, 4.2], "optB88-vdW": [-0.63, 1.23, -0.7, 1.4, 3.0], "RPBE": [-0.68, 1.41, -2.7, -0.2, 1.6], "bonds_at_the_saddle": "C–H 1.42 Å", "log10_prefactor": 12.2}, {"step": "Ir(C2H4)2(Cp)* → Ir(C2H4)2Cp(g)", "rev-vdW-DF2": [4.92, 4.92, -34.6, -25.3, -18.8], "r²SCAN+rVV10": [5.62, 5.62, -42.2, -31.5, -24.1], "optB88-vdW": [4.73, 4.73, -32.7, -23.7, -17.5], "RPBE": [2.34, 2.34, -7.2, -2.7, 0.4], "log10_prefactor": 17.9}], "NH3*": [{"step": "NH3* → NH2* + H*", "values": "as above"}, {"step": "NH3* + NH* → 2 NH2*", "rev-vdW-DF2": [-0.72, 0.8, 4.1, 5.4, 6.2], "r²SCAN+rVV10": [-0.78, 0.85, 3.6, 4.9, 5.9], "optB88-vdW": [-0.71, 0.8, 4.1, 5.3, 6.2], "RPBE": [-0.67, 0.92, 2.8, 4.3, 5.4], "bonds_at_the_saddle": "N–H 1.24 Å, H–N 1.38 Å", "log10_prefactor": 12.4}, {"step": "NH3* → NH3(g)", "rev-vdW-DF2": [1.46, 1.46, 1.0, 3.4, 5.1], "r²SCAN+rVV10": [1.63, 1.63, -0.8, 2.0, 3.9], "optB88-vdW": [1.43, 1.43, 1.3, 3.7, 5.4], "RPBE": [0.95, 0.95, 6.4, 7.9, 9.0], "log10_prefactor": 16.3}], "C2H4*": [{"step": "C2H4* → CH2CH* + H*", "values": "as above"}, {"step": "C2H4* → 2 CH2*", "rev-vdW-DF2": [-0.19, 1.06, 2.4, 4.3, 5.7], "r²SCAN+rVV10": [-0.26, 1.05, 2.5, 4.4, 5.7], "optB88-vdW": [-0.18, 1.08, 2.1, 4.1, 5.5], "RPBE": [-0.22, 1.05, 2.5, 4.4, 5.7], "bonds_at_the_saddle": "C–C 2.05 Å", "log10_prefactor": 13.6}, {"step": "C2H4* → C2H4(g)", "values": "as above"}], "(Cp)*": [{"step": "(Cp)* → cyclo[CCHCHCHCH]* + H*", "values": "as above"}]}, "the_precursor_alone": {"about": "One dose and purge of the precursor on the clean face at 400 °C, in rev-vdW-DF2's simulation.", "gases_given_off_less_taken_up_per_nm2": {"H2(g)": 5.5, "C2H4(g)": 4.1, "Ir(C2H4)2Cp(g)": -3.4, "CpH(g)": 1.3, "C2H2(g)": 0.0053}, "left_on_each_nm2": {"CHCHC*": 3.8, "CCHCHC*": 0.88, "C2*": 0.64}, "one_of_its_routes": "Ir(C2H4)2Cp(g) → Ir(s) + 5/6 CpH(g) + 1/6 CCHCHC* + 11/6 C2H4(g) + 1/6 CHCHC*", "steps": [{"step": "Ir(C2H4)2Cp(g) → Ir(C2H4)2(Cp)*", "values": "as above"}, {"step": "Ir(C2H4)2(Cp)* → Ir(C2H4)2* + (Cp)*", "values": "as above"}, {"step": "Ir(C2H4)2* → Ir(C2H4)* + C2H4*", "values": "as above"}, {"step": "(Cp)* → cyclo[CCHCHCHCH]* + H*", "times": "1/6", "values": "as above"}, {"step": "cyclo[CCHCHCHCH]* → CHCHCHCHC*", "times": "1/6", "values": "as above"}, {"step": "CHCHCHCHC* → CCHCHCHC* + H*", "times": "1/6", "values": "as above"}, {"step": "CCHCHCHC* → CCHCHCC* + H*", "times": "1/6", "values": "as above"}, {"step": "CCHCHCC* → CCHCHC* + C*", "times": "1/6", "values": "as above"}, {"step": "Ir(C2H4)* → Ir* + C2H4*", "values": "as above"}, {"step": "C2H4* → CH2CH* + H*", "times": "1/6", "values": "as above"}, {"step": "C2H4* → C2H4(g)", "times": "11/6", "values": "as above"}, {"step": "CH2CH* → CH2C* + H*", "times": "1/6", "values": "as above"}, {"step": "CH2C* → CHC* + H*", "times": "1/6", "values": "as above"}, {"step": "(Cp)* + H* → CpH*", "times": "5/6", "values": "as above"}, {"step": "CpH* → CpH(g)", "times": "5/6", "values": "as above"}, {"step": "C* + H* → CH*", "times": "1/6", "values": "as above"}, {"step": "CHC* + CH* → CHCHC*", "times": "1/6", "values": "as above"}, {"step": "Ir* → Ir(s)", "values": "as above"}]}, "by_thermodynamics": {"about": "Each reactant's most favourable overall reaction by itself or with the film, whatever its rate, among the calculated solids and this network's gases, by rev-vdW-DF2's free energy at 300 °C.", "Ir(C2H4)2Cp": {"reaction": "Ir(C2H4)2Cp(g) → Ir(s) + 23/4 C(s) + 13/4 CH4(g)", "agreement": "The functionals agree on the sign at 300 °C, where they differ by up to 0.94 eV, or 14% of its mean size."}, "NH3": {"reaction": "NH3(g) → 3/2 H2(g) + 1/2 N2(g)", "agreement": "The functionals disagree on the sign at 300 °C, where they differ by up to 0.22 eV, or 176% of its mean size."}}, "decomposition_in_the_gas": {"method": "Single points in Gaussian bases in our DFT code, on PBE0-D3(BJ) structures, for the single steps that a search with the learned potential OrbMol-v2 found likeliest. Saddles have transition-state theory's rates, and bonds that break without one a ceiling, from rejoining at every collision. The rates are for 10 Pa of the vapour in 100 Pa of N2, and are forward ones alone, so less is lost where the products rejoin. Surfaces, chains and routes of several steps aren't counted, and can be far faster. Against 5 measured rates of silanes' and aluminium alkyls' eliminations at high pressure, the rates were off by a mean factor of 18.1 in ωB97M-V, 19.8 in PBE0-D3(BJ) and 86.0 in r²SCAN-D4. As free-energy barriers, in ωB97M-V, 8 differences between them of over 0.2 eV (0.68 on average) were 29% off, and 100% had the right sign. So ωB97M-V missed our pass mark (tenfold, with differences under 50% off and 85% right in sign). No transition metal's rate was checked, nor the slowing at low pressure. These rates aren't in the simulation.", "Ir(C2H4)2Cp": {"fastest_at_400_°C": "Ir(C2H4)2Cp → Ir(C2H4)Cp + C2H4", "log10 of a ceiling on the calculated channels' forward rate per second at 200, 300 and 400 °C": {"ωB97M-V": [-3.6, 0.2, 2.9], "PBE0-D3(BJ)": [-4.6, -0.6, 2.2], "r²SCAN-D4": [-4.5, -0.5, 2.4], "ωB97M(2)": [-5.3, -1.1, 1.8], "CCSD(T)": [-4.0, -0.1, 2.7]}}, "NH3": {"fastest_at_400_°C": "NH3 → NH2 + H", "log10 of a ceiling on the calculated channels' forward rate per second at 200, 300 and 400 °C": {"ωB97M-V": [-38.2, -29.6, -23.6], "PBE0-D3(BJ)": [-36.8, -28.6, -22.7], "r²SCAN-D4": [-36.3, -28.1, -22.3], "ωB97M(2)": [-38.4, -29.8, -23.8], "CCSD(T)": [-37.9, -29.4, -23.5]}}}}, "simulated_growth": {"about": "Simulated every 25 °C. Growth is the metal's atoms a nm² in the last cycle, and counts from 0.15. It's unlimited, as in chemical vapour deposition, if it's over 30 or if a dose of the precursor by itself still deposits over a quarter as much after 200 to 1,900 s of it, on the shared steps, which lack any traps or routes that this cycle's add. That deposit may then still be changing, by tenfold or more. What one reactant deposits otherwise is named at about that share, and etching is a net loss of the metal. Such rates assume an endless supply of gas. Self-limited growth needn't be saturated, since the cycle may clear the residues that stop a reactant by itself. A window is where growth is self-limited, the metal's share of the deposit is within 9 at.% of the film's, the precursor doesn't go on depositing with its residues, and no foreign solid is named. One is named only if it's favoured at the end of every dose (in unlimited growth, of the precursor's), among the elements and the incomplete set of compounds, nearly all binary, that were calculated. The face also has to hold over one atom a nm² of each of its foreign elements, even if only in whole ligands, so a solid may be favoured within a window too. Of several, the one that gains most for each of its atoms is named, though another may be more stable. Where the cycles swing, and no solid passes that test in all of them, one that passes it in over half of them is named. All four functionals put every checked deposition from a halide, a carbonyl or RuO4 too far uphill, by about half of its enthalpy's mean size, so a lack of growth, or etching, may be false even where they agree.", "doubt": "In the model all sites are alike, and each fragment and top has the best place that was found, so on this face every site can act as the step's edge, and the terraces have no paths of their own. As the precursor lands, a ligand already lets go of much of its hold on the metal, so its binding includes that, and its first barriers aren't those of the whole molecule. Whether a search finds such a form is partly chance, and can make similar precursors' binding differ by over 2 eV. The precursor's carbon has no sink in the model's main runs, so any that stays shuts the face, and limits the growth by assumption. A lack of deposition by the precursor alone, or a window's upper end, is therefore no sign that it's stable. In the other limit, if its carbon can also become graphite with no barrier, which may be too easy, the precursor alone first goes on depositing at 400 °C in rev-vdW-DF2. Only bare C atoms and chains become graphite, so any other fragments can jam the face, and delay that by over 100 K. Whether rev-vdW-DF2 has a window rests on which adsorbates are assumed to crowd each other.", "rev-vdW-DF2": {"outcomes": {"50 °C": "no growth of Ir, with solid C favoured", "75 to 100 °C": "self-limited growth, with solid C favoured", "125 to 275 °C": "no growth of Ir, with solid C favoured", "300 to 650 °C": "self-limited growth"}, "°C": [100, 150, 200, 250, 300, 350, 400], "Ir in a cycle": [0.87, 0, 0.012, 0, 3.7, 5.5, 3.3], "Ir from the precursor alone, with no sink for its carbon": [0, 0, 0, 0, 0, 0, 0], "Ir from the precursor alone, if its residues can form solids, and its carbon graphite, with no barrier": [0, 0.0063, 0.024, 0, 0, 0, 7.9], "still_changing_in_the_last_cycle": "75 to 125 and 200 °C", "earlier_cycles_that_did_grow_where_the_last_doesn't,_if_ten_or_more": {"50 °C": 13, "125 °C": 48}, "C left in broken ligands by its first dose": [12, 16, 15, 16, 16, 16, 16], "at_50_°C_where_the_cycles_give_no_growth": {"left_on_each_nm2": {"NH3*": 6.1, "H*": 2.1, "CHC*": 1.2, "NH2*": 1.0}, "most_limiting_step": "None was confirmed. Making Ir(C2H4)2* → Ir(C2H4)* + C2H4* ten times faster both ways raises the growth a few cycles later from 0.035 to 0.081, the most of 17 tried that pile up no residue, but that gain fades. Over the last 20 of 200 more cycles the mean growth is 0.04 with that haste, and 0.034 without. No other step was followed so long."}}, "r²SCAN+rVV10": {"outcomes": {"50 to 325 °C": "no growth of Ir, with solid C favoured", "350 to 650 °C": "self-limited growth"}, "°C": [100, 150, 200, 250, 300, 350, 400], "Ir in a cycle": [0.015, 0.042, 0, 0, 0, 4.3, 2.6], "Ir from the precursor alone, with no sink for its carbon": [0, 0, 0, 0, 0, 0, 0], "Ir from the precursor alone, if its residues can form solids, and its carbon graphite, with no barrier": [0, 0, 0.016, 0, 0, 0, 7.0], "still_changing_in_the_last_cycle": "50 and 100 to 175 °C", "earlier_cycles_that_did_grow_where_the_last_doesn't,_if_ten_or_more": {"50 °C": 13, "75 °C": 12, "100 °C": 17, "125 °C": 24, "150 °C": 20, "175 °C": 12}, "C left in broken ligands by its first dose": [12, 16, 16, 16, 17, 17, 17], "at_325_°C_where_the_cycles_give_no_growth": {"left_on_each_nm2": {"CHCHC*": 5.6, "N*": 2.0, "H*": 1.7}, "most_limiting_step": "CHCHC* → CHC* + CH*, in the dose and purge of NH3. Its barrier on the bare face is 1.37 eV. Made ten times faster both ways, it raises the growth a few cycles later from 0.00022 to 0.00039, the most of 38 tried that pile up no residue. Over the last 20 of 200 more cycles the mean growth is 0.00055 with that haste, and 0.00022 without."}}, "optB88-vdW": {"outcomes": {"50 °C": "no growth of Ir, with solid C favoured", "75 to 175 °C": "self-limited growth, with solid C favoured", "200 to 250 °C": "no growth of Ir, with solid C favoured", "275 °C": "self-limited growth, with solid C favoured", "300 to 650 °C": "self-limited growth"}, "°C": [100, 150, 200, 250, 300, 350, 400], "Ir in a cycle": [1.3, 0.31, 0.11, 0, 8.8, 9.3, 5.9], "Ir from the precursor alone, with no sink for its carbon": [0.007, 0.011, 0, 0, 0, 0, 0], "Ir from the precursor alone, if its residues can form solids, and its carbon graphite, with no barrier": [0.01, 0, 0.011, 0.014, 0, 0, 14], "still_changing_in_the_last_cycle": "100 to 200 °C", "earlier_cycles_that_did_grow_where_the_last_doesn't,_if_ten_or_more": {"50 °C": 12, "200 °C": 68}, "C left in broken ligands by its first dose": [9.2, 14, 15, 16, 16, 16, 16], "at_50_°C_where_the_cycles_give_no_growth": {"left_on_each_nm2": {"NH3*": 5.7, "Ir(cyclo[CCHCHCHCH])*": 1.8, "CHC*": 1.3, "NH2*": 1.1}, "most_limiting_step": "NH3* → NH2* + H*, in the dose and purge of Ir(C2H4)2Cp. Its barrier on the bare face is 0.96 eV. Made ten times faster both ways, it raises the growth a few cycles later from 0.015 to 0.038, the most of 13 tried that pile up no residue. Over the last 20 of 200 more cycles the mean growth is 0.025 with that haste, and 0.012 without."}}, "RPBE": {"outcomes": {"50 to 175 °C": "no growth of Ir, with solid C favoured", "200 °C": "self-limited growth, with solid C favoured", "225 to 300 °C": "no growth of Ir, with solid C favoured", "325 to 650 °C": "self-limited growth"}, "°C": [100, 150, 200, 250, 300, 350, 400], "Ir in a cycle": [0.015, 0.083, 0.24, 0, 0.0075, 8.9, 5.5], "Ir from the precursor alone, with no sink for its carbon": [0, 0.025, 0, 0, 0, 0, 0], "Ir from the precursor alone, if its residues can form solids, and its carbon graphite, with no barrier": [0, 0.025, 0.01, 0.015, 0, 19, 16], "still_changing_in_the_last_cycle": "50 to 75, 125 to 150 and 200 to 225 °C", "earlier_cycles_that_did_grow_where_the_last_doesn't,_if_ten_or_more": {"75 °C": 12, "150 °C": 59, "175 °C": 68, "225 °C": 25, "250 °C": 14, "275 °C": 11, "300 °C": 13}, "C left in broken ligands by its first dose": [2.1, 4.4, 7.9, 14, 14, 14, 14], "at_175_°C_where_the_cycles_give_no_growth": {"left_on_each_nm2": {"N*": 4.1, "CCHCHC*": 2.5, "C2*": 1.3, "CHCHC*": 0.48}, "most_limiting_step": "2 N* → N2*, in the dose and purge of NH3. Its barrier on the bare face is 2.07 eV. Made ten times faster both ways, it raises the growth a few cycles later from 0.14 to 0.26, the most of 14 tried that pile up no residue. Over the last 20 of 200 more cycles the mean growth is 0.26 with that haste, and 0.13 without."}}, "rev-vdW-DF2, if every adsorbate crowds every other": {"50 to 525 °C": "no growth of Ir, with solid C favoured", "550 °C": "self-limited growth, with solid C favoured", "575 to 650 °C": "self-limited growth"}}, "one_simulated_cycle": {"about": "Cycle 3 of rev-vdW-DF2's simulation at 350 °C, on each nm². Only the largest amounts are given.", "doses": [{"dose": "Ir(C2H4)2Cp", "gases_given_off_less_taken_up": {"C2H4(g)": 8.7, "Ir(C2H4)2Cp(g)": -5.5, "CpH(g)": 3.5, "H2(g)": 2.6, "HCN(g)": 0.29, "N2(g)": 0.18}, "left_after_its_purge": {"CHCHC*": 4.0, "N*": 1.2, "CCHCHC*": 0.88, "C2*": 0.42}}, {"dose": "NH3", "gases_given_off_less_taken_up": {"H2(g)": 64000, "NH3(g)": -43000, "N2(g)": 21000, "HCN(g)": 14, "C2H2(g)": 0.043}, "left_after_its_purge": {"N*": 1.6, "C2*": 0.81, "C*": 0.51, "CN*": 0.28}}]}, "simulated_window_up_to_400_°C": {"rev-vdW-DF2": "300 to 400 °C", "r²SCAN+rVV10": "350 to 400 °C", "optB88-vdW": "300 to 400 °C", "RPBE": "325 to 400 °C", "agreement": "All have one, and share 350 to 400 °C.", "rev-vdW-DF2, if every adsorbate crowds every other": "none", "what the precursor's own deposition leaves of each window if its carbon can also become graphite with no barrier": {"rev-vdW-DF2": "300 to 375 °C", "r²SCAN+rVV10": "350 to 375 °C", "optB88-vdW": "300 to 375 °C", "RPBE": "325 °C"}, "caveat": "Within rev-vdW-DF2's window, a long dose of the precursor by itself favours solid C. It might go on decomposing on that solid, which the model can't show, so a real window may end far lower.", "solids_within_a_cycle": "At 350 °C rev-vdW-DF2 favours solid C after Ir(C2H4)2Cp, by 1.11 eV an atom. The model keeps such atoms on top, for another dose to remove, so a real film may be less pure, or that solid.", "self-limited growth, without the window's other conditions": {"rev-vdW-DF2": "75 to 100 and 300 to 400 °C", "r²SCAN+rVV10": "350 to 400 °C", "optB88-vdW": "75 to 175 and 275 to 400 °C", "RPBE": "200 and 325 to 400 °C"}}}